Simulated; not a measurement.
{"formula": "RbKZrO3", "space_group": "C2/c", "property": "refractive index and optical absorption", "method": {"name": "r²SCAN by independent particles, moved to HSE06's gap, without excitons, local fields, phonons or spin–orbit coupling", "program": "dft", "known_error": "In our tests on 54 crystals with direct gaps over 1.2 eV, it missed the refractive index measured below the gap by 3% on average, while Abbe numbers were about a quarter too high, and absorption near the edge was often only half the measured."}, "notes": ["The remaining notes are on the crystal's structure and ground state.", "The gap in r²SCAN is typically 20 to 30% too narrow, by our tests."], "values": {"refractive_index_at_long_wavelengths": 1.73, "electronic_permittivity": 2.99, "refractive_index_at_589_nm": 1.76, "refractive_index_at_589_nm_by_polarisation": {"along a": 1.71, "perpendicular to the ab plane": 1.77, "along b": 1.79}, "birefringence_at_long_wavelengths": 0.077, "birefringence_at_589_nm": 0.081, "abbe_number": 40, "onset_of_direct_absorption_at_1_per_μm_eV": 5.36, "onset_above_band_gap_eV": 0.4, "onset_of_direct_absorption_at_10_per_μm_eV": 6.32, "direct_absorption_at_589_nm_per_μm": 0, "efficiency_of_an_ideal_solar_cell_0.5_μm_thick_by_direct_absorption_percent": 0.0}, "structure": {"cell": {"a": 6.386, "b": 12.487, "c": 5.88, "beta": 97.64}, "sites": [["Rb", "4e", 0, 0.2449, 0.25], ["K", "4e", 0, 0.9154, 0.25], ["Zr", "4e", 0, 0.5525, 0.25], ["O", "4e", 0, 0.7071, 0.25], ["O", "8f", 0.2029, 0.4752, 0.4972]], "relaxed_in": "r²SCAN", "starting_structure": "a calculated one from the Alexandria database"}, "ground_state": {"method": "r²SCAN", "program": "dft", "energy_above_hull_meV_per_atom": 8, "magnetic_order": "none"}, "notes_on_the_results": {"notes": ["Every transition is moved up by 0.89 eV, which makes the least direct gap 4.96 eV, as in HSE06. That is also its band gap.", "The transition across r²SCAN's least direct gap, at Γ, is weak: its Kane energy 2|p|²/m is 0.05 eV, as a mean over polarisations. The first transition at that point whose mean Kane energy is 1 eV or more lies 1.74 eV higher.", "Direct absorption that is under 1 per μm, but can still matter in a thick piece, begins at the least direct gap of 4.96 eV.", "Some polarisation reaches 1 per μm at 5.24 eV, and at 6.29 eV all of them do, a spread of 1.05 eV. The first polarisation lies at 39° from c and the last along b, 90° apart.", "Up to 12 eV, the mean ε₂, smoothed by 0.1 eV, has peaks of 4.5 at 9.0 eV and 2.6 at 11.2 eV.", "The onsets share the error of HSE06's gap. In our tests on crystals other than halides to which it gave 4 to 6 eV, HSE06 missed 14 measured band gaps by 0.4 eV on average, nearly always too narrow, and 28 edges of absorption by as much, either way."]}, "run_times": {"this_property": ["HSE06 single point with band energies (12 atoms, 24 k-points, bands at 3 k-points): 10 s on 16 vCPUs (Intel Xeon).", "r²SCAN single point with independent-particle optics (12 atoms, 90 k-points, 104 bands, k·p interpolation between the k-points): 74 s on 4 vCPUs (Intel Xeon).", "r²SCAN single point with independent-particle optics (12 atoms, 90 k-points, 1 k-point for the optics, 35 empty bands): 27 s on 4 vCPUs (Intel Xeon).", "Together these used 9.4 vCPU-minutes."]}}